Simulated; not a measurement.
{"formula": "BaGaThN3", "space_group": "P2_1/m", "property": "spin–orbit splittings at the band edges", "method": {"name": "r²SCAN with spin–orbit coupling", "program": "dft", "known_error": "In our tests on 11 semiconductors with no atom heavier than tellurium, r²SCAN's split-off energies were typically 5% under the measured ones (in Carrier and Wei, arXiv:cond-mat/0403409), while its gaps are usually too narrow, and its spin splittings have had only one test against measurement (Sakano et al., arXiv:1205.3005)."}, "notes": ["The bands, and so the gap, were made self-consistent with spin–orbit coupling, with no atom moved.", "The crystal has an inversion, which with time reversal keeps every level twofold, so no band's spins are split.", "Coordinates of k are in the reciprocal axes of the conventional cell.", "The remaining notes are on the crystal's structure and ground state.", "The gap in r²SCAN is typically 20 to 30% too narrow, by our tests.", "With spin–orbit coupling a gap in r²SCAN is usually too narrow, so it needn't be nearer the real one than the gap without."], "values": {"r²SCAN_gap_without_the_coupling_eV": 1.51, "r²SCAN_gap_with_the_coupling_eV": 1.37, "valence_top_at": "near k = (0.5, 0.49, −0.01)", "conduction_bottom_at": "Γ", "valence_spin_splitting_meV": 0, "valence_spin_splitting_coefficient_α_eV_Å": 0, "conduction_spin_splitting_meV": 0, "conduction_spin_splitting_coefficient_α_eV_Å": 0}, "structure": {"cell": {"a": 7.893, "b": 3.659, "c": 7.993, "beta": 100.38}, "sites": [["Ba", "2e", 0.2003, 0.25, 0.1779], ["Ga", "2e", 0.608, 0.25, 0.0873], ["Th", "2e", 0.1662, 0.25, 0.6416], ["N", "2e", 0.4849, 0.25, 0.8506], ["N", "2e", 0.8508, 0.25, 0.1514], ["N", "2e", 0.8683, 0.25, 0.5625]], "relaxed_in": "r²SCAN", "starting_structure": "a calculated one from the Alexandria database"}, "ground_state": {"method": "r²SCAN", "program": "dft", "energy_above_hull_meV_per_atom": 80, "magnetic_order": "none"}, "notes_on_the_results": {"notes": ["Without the coupling, neither edge is a threefold level that lies clear of the other bands, so no split-off energy is given."]}, "run_times": {"this_property": ["r²SCAN+SOC single point with band energies (12 atoms, 48 k-points, with a search for the band edges over many further k-points): 21 s on 16 vCPUs (Intel Xeon)."]}}